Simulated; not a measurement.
{"formula": "VRh3", "space_group": "P6_3/mmc", "property": "optical response and colour of a metal", "method": {"name": "r²SCAN", "program": "dft", "known_error": "In our tests on 21 metals, its reflectance near 633 nm missed the measured one by 4 percentage points in the median, but by 19 to 28 in copper, TiN and AuAl₂, and in an earlier test by 38 in VN."}, "notes": ["The spectrum is that of independent particles, without local fields or spin–orbit coupling. The free electrons' damping isn't calculated, but taken as 0.1 eV. The transitions between bands are smeared by 0.1 eV, and their lifetimes, which would smooth peaks and dips, are left out.", "A reflectance is a flat surface's at normal incidence, and the colour is that of its mirror reflection in daylight. They and ε are means over polarisations. The film is free-standing and has that mean ε, and the sunlight is AM1.5G. The sphere is far smaller than the wavelength, and a value for a range is a mean over photon energy.", "The lowest plasmon is taken as the first energy at which ε₁ rises through zero with an ε₂ under 2, or under 5 if that zero is sharp. The strongest peak of energy loss can lie far higher. Over 8 eV ε₁ often grazes zero, so the plasmon can be many eV wide, and another zero could have counted. Its energy hasn't been tested against measurement."], "structure": {"cell": {"a": 5.379, "c": 4.281}, "sites": [["V", "2c", "1/3", "2/3", 0.25], ["Rh", "6h", 0.8324, 0.6648, 0.25]], "relaxed_in": "r²SCAN", "starting_structure": "a calculated one from the Materials Project"}, "values": {"unscreened_plasma_energy_of_free_electrons_eV": 5.16, "least_unscreened_plasma_energy_over_polarisations_eV": 4.97, "polarisation_of_plasmon_and_onset": "none, as they are those of the mean ε", "lowest_plasmon_eV": 9.78, "interband_onset_eV": null, "reflectance_percent": {"450 nm": 74, "550 nm": 73, "633 nm": 73, "650 nm": 72}, "permittivity_at_633_nm": {"ε1": -1.0, "ε2": 77}, "interband_ε2": {"0.5 eV": 52, "0.75 eV": 46, "1 eV": 42, "1.25 eV": 45, "1.5 eV": 63, "2 eV": 75, "3 eV": 27, "5 eV": 7.5}, "plasmonic_quality_−ε1/ε2_at_633_nm": 0.01, "colour_CIELAB": {"L*": 89, "a*": 0, "b*": 0, "C*": 0}, "sunlight_absorbed_by_an_opaque_piece_percent": 30, "daylight_through_a_10_nm_film_percent": 5, "width_of_hyperbolic_range_eV": 0.0, "absorption_of_a_small_sphere_in_water_um2_per_um3": {"400 to 700 nm": 5.2, "700 to 1350 nm": 2.0}, "mean_interband_ε2_from_800_to_2500_nm": 48}, "ground_state": {"method": "r²SCAN", "program": "dft", "energy_above_hull_meV_per_atom": 0, "magnetic_order": "none"}, "notes_on_the_results": {"notes": ["The free electrons' plasma energy is 5.16 eV (5.0 across c and 5.5 along c). The mean ε₁ first rises through zero at 0.77 eV, but with an ε₂ of 50 that is too damped to count as a plasmon. The lowest zero that is sharp, or has little loss, is the plasmon at 9.78 eV.", "Up to 8 eV, the mean ε₂ of the transitions between bands has a local peak of 75 at 1.9 eV. It is already over 1 at 0.3 eV, the lowest energy that is looked at, so no onset is given. A clear window, in which it stays under 1 just above the plasmon, is looked for only where the plasmon lies under 5 eV.", "At 633 nm, by axis, ε is 3.9 + 77i across c and −11 + 77i along c. Depending on the polarisation, it reflects 72% across c and 74% along c, a contrast of 2 points.", "The absorption of a small sphere of it in water has no strong, clear peak between 0.5 and 5 eV, but rises to 47 μm² per μm³ by 5 eV. The sphere's plasmon needs ε₁ near −3.5 and a small ε₂.", "From 1.87 eV to 1.97 eV, ε₁ is negative for one polarisation and positive for another. But to count as hyperbolic it has to be larger in size than ε₂ in both, and no such range is 0.05 eV wide. Within that stretch it comes nearest at 1.93 eV, where ε is 8.6 + 75i across c and −8.7 + 80i along c."]}, "run_times": {"this_property": ["r²SCAN single point with independent-particle optics (8 atoms, 640 k-points, 140 bands, k·p interpolation between the k-points): 1.8 min on 4 vCPUs (AMD EPYC)."]}}